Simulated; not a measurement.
{"formula": "WSe2", "space_group": "P6_3/mmc", "property": "relaxed structure and ground state", "method": {"name": "r²SCAN", "program": "ABINIT 10.8.3", "in_general": "The crystal is relaxed with density functional theory in ABINIT, a plane-wave PAW code, using r²SCAN, a meta-GGA functional, with spin. DFT starts from a learned potential's guess (PET-MAD or PET-OMat) where that lies near the starting structure, and from the starting structure too where the guess goes far. A few collinear magnetic orders are tried wherever a moment survives, and the relaxation keeps the starting symmetry unless such an order lowers it. All this is at 0 K, for perfectly ordered crystals, without zero-point energy, spin–orbit coupling, a Hubbard U or long-range dispersion forces. ABINIT's PAW files are the JTH set, which was made with PBE."}, "values": {"volume_Å3_per_atom": 21.85, "density_g_per_cm3": 8.66, "formation_energy_eV_per_atom": -0.613, "band_gap_eV": 1.32, "least_direct_gap_eV": 1.59, "magnetic_order": "none"}, "structure": {"cell": {"a": 3.318, "c": 13.751}, "sites": [["W", "2c", "1/3", "2/3", 0.25], ["Se", "4f", "1/3", "2/3", 0.6291]], "relaxed_in": "r²SCAN", "starting_structure": "a measured one from the Crystallography Open Database", "before_relaxation": {"space_group": "P6_3/mmc", "cell": {"a": 3.282, "c": 12.96}, "sites": [["W", "2c", "1/3", "2/3", 0.25], ["Se", "4f", "1/3", "2/3", 0.6211]]}}, "measured": ["Measured at an unlisted temperature: a = 3.282 Å and c = 12.960 Å (Schutte et al., Journal of Solid State Chemistry, 1987; COD 9012193). The relaxed volume is 8.4% larger. In the measured cell, the relaxed fractional coordinates put every atom within 0.11 Å of its measured place."], "notes_on_the_results": {"notes": ["Relaxed WSe₂: space group P6_3/mmc, 6 atoms in the primitive cell, 21.85 Å³ per atom, 8.66 g/cm³", "Neighbours: W has 6 Se at 2.54 Å and 6 W at 3.32 Å [WSe₆ trigonal prism]. Se has 3 W at 2.54 Å.", "The strongest bonds, judged by their lengths, form layers, and the shortest contact between those is Se–Se at 4.03 Å.", "Formation energy: −0.613 eV per atom, from bcc W (space group Im-3m) and trigonal Se (space group P3_121).", "Magnetism: no moments survive from a start with parallel spins.", "Band gap (r²SCAN): 1.32 eV, indirect, from Γ to a point near k = (0.18, 0.18, 0). The least direct gap is 1.59 eV, at K. Here k is in the reciprocal axes of the conventional cell."]}, "run_times": {"this_calculation": ["ABINIT, r²SCAN single point (6 atoms, 72 k-points, spin-polarised, light settings): 75 s on 16 vCPUs (AMD EPYC).", "The learned potential PET-OMat, finite-difference Hessian to precondition DFT's relaxation, 2 runs (6 atoms): 8 to 10 s each on 4 vCPUs.", "ABINIT, r²SCAN relaxation, 2 runs (6 atoms): 3.5 min (243 k-points, 3 steps) and 4.5 min (72 k-points, 5 steps) on 16 vCPUs (AMD EPYC).", "ABINIT, r²SCAN single point with band energies (6 atoms, 98 k-points, bands at 81 k-points): 87 s on 16 vCPUs (AMD EPYC).", "Together these used 2.9 vCPU-hours."]}}